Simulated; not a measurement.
{"formula": "Ba3PtIn", "space_group": "C2/m", "property": "Bader charges", "method": {"name": "r²SCAN, with Bader's analysis of the density", "program": "our DFT code", "known_error": "In our tests on over 100 crystals, our DFT code's and VASP's mean charges of an element differed by 0.01 e in the median, and by about 0.3 e at most, in perchlorates, where our DFT code's match a calculation with all the electrons."}, "notes": ["Sites are numbered by element in the order of the structure's list, and are given only where an element's atoms differ by 0.05 e or more.", "A Bader charge is not an oxidation state: in a salt it's usually smaller, and in an alloy it also counts how the atoms share the space.", "Our own script averages the atoms' charges, and gives any maximum of the density on a bond between two like atoms of a non-metal or metalloid to those atoms.", "Electrons between the atoms, as in an electride, count as an atom's unless the density has a maximum there.", "The values leave out spin–orbit coupling."], "structure": {"cell": {"a": 17.51, "b": 4.682, "c": 12.522, "beta": 122.8}, "sites": [["Ba", "4i", 0.1295, 0, 0.4602], ["Ba", "4i", 0.3446, 0, 0.1911], ["Ba", "4i", 0.3696, 0, 0.8261], ["Pt", "4i", 0.2601, 0, 0.3565], ["In", "4i", 0.0576, 0, 0.9144]], "relaxed_in": "r²SCAN", "starting_structure": "a calculated one from the Alexandria database"}, "values": {"mean_charges_e": {"Ba": 1.07, "Pt": -1.68, "In": -1.52}, "charges_of_unlike_sites_e": {"Ba1": 1.05, "Ba2": 1.03, "Ba3": 1.12}, "mean_basin_volumes_Å3": {"Ba": 37.5, "Pt": 44.2, "In": 59.0}}, "ground_state": {"method": "r²SCAN", "program": "our DFT code", "energy_above_hull_meV_per_atom": 75, "magnetic_order": "none"}, "run_times": {"this_property": ["Our DFT code, r²SCAN single point with Bader charges (10 atoms, 216 k-points): 21 s on 16 vCPUs (AMD EPYC)."]}}